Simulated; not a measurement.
{"formula": "MnNi3Zn2", "space_group": "P4/mmm", "property": "magnetocrystalline anisotropy and orbital moments", "method": {"name": "r²SCAN with spin–orbit coupling, in the projected form, by second variation, summed by tetrahedra", "program": "dft", "known_error": "On 20 ferromagnetic metals in our tests, given their measured structures and orders, it had the measured easy direction for 16 and the anisotropy constant within a factor of two for 10, but another order can reverse its sign. r²SCAN has no unique form for spins that can tilt. On 60 random magnets with small cells, in the DFT code but with smearing, older PAW data and coarser k-meshes, the spin–orbit part in its multicollinear form, which we trust less, differed from the projected form's by a median of 21%, and had the other sign for 6. In the projected form, second variation came within 10% of self-consistent runs for 56 of the 58 of those that had both."}, "notes": ["These values belong to the calculated collinear order, which may well not be the real one, and another order would have others.", "The anisotropy is for 0 K, and includes the dipolar energy. We haven't tested the orbital moments against measurements.", "An element's sites are numbered as they come in the structure.", "The remaining notes are on the crystal's structure and ground state.", "r²SCAN can give a metal moments that are too large, or that the real one lacks, and can choose the wrong order."], "values": {"anisotropy_constant_MJ_per_m3": -0.32, "anisotropy_energy_meV_per_magnetic_atom": -0.047, "easy_plane_at_right_angles_to": "c", "direction_is_clear_of_the_k_point_error": true, "field_that_turns_it_out_of_the_plane_T": 0.93, "spin_magnetisation_T": 0.86, "orbital_moments_μB": {"spins along c": {"Mn": 0.015, "Ni1": 0.019, "Ni2": 0.041}, "spins along a": {"Mn": 0.014, "Ni1": 0.022, "Ni2": 0.037}}}, "structure": {"cell": {"a": 2.887, "c": 8.52}, "sites": [["Mn", "1a", 0, 0, 0], ["Ni", "1d", 0.5, 0.5, 0.5], ["Ni", "2h", 0.5, 0.5, 0.1686], ["Zn", "2g", 0, 0, 0.3354]], "relaxed_in": "r²SCAN", "starting_structure": "a calculated one from the Alexandria database"}, "ground_state": {"method": "r²SCAN", "program": "dft", "energy_above_hull_meV_per_atom": 19, "magnetic_order": "ferromagnetic"}, "notes_on_the_results": {"notes": ["Spin–orbit coupling is added to the collinear state by second variation. In r²SCAN the spin moments within atomic spheres are Mn 3.67, Ni1 0.27, Ni2 0.71 μB. The magnetic atoms are taken to be those of Mn and Ni2.", "The spins lie in the plane at right angles to c. Along c they cost 0.047 meV per magnetic atom more, so K = −0.319 MJ/m³, to within about 0.039 from the k-points and how they are summed.", "In meV per magnetic atom, the energy along a less that along c is made of +0.010 from spin–orbit coupling in second variation with smearing, −0.004 from removing the smearing and −0.054 from the dipolar fields between the atoms (without a sample's shape). Half the change in each element's spin–orbit energy is Mn +0.004, Ni +0.007, Zn −0.001. That splits what two elements cause together equally between them, and would add up to the first part if second order were exact.", "Orbital moments are means over a site's atoms, projected on orthogonalised (Löwdin) atomic orbitals, in second variation, and positive where parallel to the atom's spin.", "As a magnet it has no easy axis, and so no magnetic hardness.", "The dipolar part is summed over the spin density of the run without spin–orbit coupling. It leaves out each atom's field on itself, taking an atom to be all the points that lie nearest to it. With touching spheres as the atoms, it would be −0.053 meV per magnetic atom, in place of −0.054.", "In its projected form, r²SCAN sees the spin density only along the direction that is being tested, so a tilt of the spins away from that direction has no exchange field.", "The finest k-mesh has 3,888 points. The directions' energies are summed on it by tetrahedra, which have no smearing but converge more slowly with the k-mesh. The density, the spin and orbital moments and the elements' shares have a Gaussian smearing of 0.1 eV. The PAW data and the cutoff, of 528 eV, are the defaults of the DFT code."]}, "run_times": {"this_property": ["r²SCAN single point (6 atoms, 486 k-points, spin-polarised): 10 s on 4 vCPUs (Intel Xeon).", "NumPy and SciPy, dipolar sum over the spin density: 2 s on 4 vCPUs (Intel Xeon).", "r²SCAN single point with force-theorem magnetic anisotropy, continued from the converged state (6 atoms, 486 k-points, 3,888-point k-mesh for the non-self-consistent bands, spin-polarised): 71 s on 4 vCPUs (Intel Xeon).", "Together these used 5.5 vCPU-minutes."]}}